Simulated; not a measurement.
{"formula": "ZnIrAsO6", "space_group": "P-31c", "property": "lattice thermal conductivity", "of": {"temperature_K": 300}, "method": {"name": "the phonons' Boltzmann equation with three-phonon, four-phonon and isotope scattering but none by electrons or spins, and wave-like tunnelling between branches, on forces from r²SCAN", "program": "The DFT code, phono3py 4.13 and FourPhonon 1.3, with our own scripts for the force constants", "known_error": "In our test of r²SCAN near 300 K on 44 crystals that are bonded in three dimensions, it lay typically 13% above single crystals' measured values and 50% above polycrystals', and one in ten was off by a factor of 2. None of those was a metal or a magnet, or held hydrogen."}, "notes": ["The crystal is taken as perfectly ordered, and any mixing of its elements on one kind of site, as in a solid solution, would usually lower the conductivity, and greatly if their masses differ widely.", "The conductivity is a mean over directions, for the perfect lattice as it is at 0 K, whether or not that survives to this temperature.", "The force constants were fitted to the forces in 78 randomly displaced supercells, without the long-range forces of Born charges, which need a gap.", "The forces are those of the antiferromagnetic state that was calculated, at 0 K. Heat that the spins carry is left out, and so is their scattering of phonons. That scattering would lower the lattice's part, above all where the spins are disordered.", "In r²SCAN the crystal has no gap, or one of under 0.1 eV. Heat that electrons carry, which is most of a good metal's, is left out, and so is their scattering of phonons. In our test, InAs, InSb and black phosphorus, whose calculated gaps are under 0.1 eV, came within 13% of their measured conductivities. Cu, TiC and θ-TaN came within 15% of the lattice's part in published calculations that have that scattering, but W was 4 times as high. Al was about 2 to 3.5 times as high as published even without it. TiN, HfN, TaC and NbC, which were checked for their high values, were 4 to 9 times as high as published lattice parts.", "The strongest bonds set the cubic forces' share, which says little of a loosely held atom.", "The carriers' medians are weighted by the heat that each mode carries, and that of the free path needn't be the product of the other two. These medians follow whichever modes still carry the heat, so more scattering can raise them.", "The carriers' speed along a direction is only its part that way, and the figures that name no direction are of the mean.", "Branches are counted from the lowest at each wavevector.", "The phonons' mesh has 405 wavevectors, and a listed mode's share of the heat is that of all its equivalent wavevectors together. The modes nearest Γ also stand for the longer waves that the mesh misses, so their shares, and those of the lowest frequencies, depend on the mesh.", "Tunnelling between branches is in the conductivity, and is left out of the shares of the heat and of the medians.", "The heat capacity and the diffusivity too are the vibrations' alone.", "The supercells' electrons are smeared by 0.2 eV, which weakens any anomaly that comes from the Fermi surface.", "Wavevectors q are in the reciprocal axes of the conventional cell.", "The values leave out spin–orbit coupling.", "The remaining notes are on the crystal's structure and ground state.", "Without a U, r²SCAN can turn an insulating oxide or halide with moments into a metal.", "The magnetic orders were compared without spin–orbit coupling, which is strong on Ir, and can change which is lowest.", "r²SCAN can give a metal moments that are too large, or that the real one lacks, and can choose the wrong order."], "caution": "The crystal's structure or ground state is in some doubt; see the notes after the results.", "structure": {"cell": {"a": 4.982, "c": 8.78}, "sites": [["Zn", "2b", 0, 0, 0], ["Ir", "2c", "1/3", "2/3", 0.25], ["As", "2d", "2/3", "1/3", 0.25], ["O", "12i", 0.0166, 0.3628, 0.6351]], "relaxed_in": "r²SCAN", "starting_structure": "a calculated one from the Alexandria database"}, "values": {"conductivity_W_per_m_K": 7.0, "conductivity_by_axis_W_per_m_K": {"a": 8.5, "b": 8.5, "c": 4.0}, "isotopically_pure_conductivity_W_per_m_K": 7.0, "conductivity_in_100_nm_grains_W_per_m_K": 4.7, "conductivity_by_axis_within_one_100_nm_grain_W_per_m_K": {"a": 5.6, "b": 5.6, "c": 2.8}, "frequency_below_which_heat_is_carried_in_100_nm_grains_cm-1": {"50%": 81, "90%": 256}, "percent_of_heat_by_the_lowest_three_branches_in_100_nm_grains": 59, "lattice_thermal_diffusivity_mm2_per_s": 2.4, "isochoric_heat_capacity_MJ_per_m3_K": 2.9, "heat_carriers": {"median_free_path_nm": 35, "median_speed_km_per_s": 2.9, "median_lifetime_ps": 11, "percent_of_heat_capacity_that_carries_half_the_heat": 0.91}, "heat_carriers_along_the_best_direction": {"median_speed_km_per_s": 2.3, "median_lifetime_ps": 11, "percent_of_heat_capacity_that_carries_half_the_heat": 0.57}, "heat_carriers_along_the_worst_direction": {"median_speed_km_per_s": 1.8, "median_lifetime_ps": 11, "percent_of_heat_capacity_that_carries_half_the_heat": 0.51}, "frequency_below_which_heat_is_carried_cm-1": {"50%": 66, "90%": 168}, "percent_of_heat_by_frequency_cm-1": {"0 to 50": 20, "50 to 100": 59, "100 to 150": 9, "150 to 200": 4, "200 to 250": 0, "250 to 300": 3, "over 300": 4}, "percent_of_heat_by_branch": {"1": 14, "2": 33, "3": 22, "4": 8, "5": 7, "6": 3, "7 to 54": 12}, "modes_that_carry_the_most_heat": [{"branch": 2, "at": "q = (1/9, 0, 0)", "equivalent_wavevectors": 6, "frequency_cm-1": 30, "speed_km_per_s": 3.4, "lifetime_ps": 87, "percent_of_heat": 8.9}, {"branch": 3, "at": "q = (1/9, 0, 0)", "equivalent_wavevectors": 6, "frequency_cm-1": 58, "speed_km_per_s": 6.5, "lifetime_ps": 23, "percent_of_heat": 8.6}, {"branch": 3, "at": "q = (1/9, 0, 1/5)", "equivalent_wavevectors": 12, "frequency_cm-1": 64, "speed_km_per_s": 5.8, "lifetime_ps": 12, "percent_of_heat": 6.2}, {"branch": 2, "at": "q = (1/9, 0, 1/5)", "equivalent_wavevectors": 12, "frequency_cm-1": 36, "speed_km_per_s": 3.0, "lifetime_ps": 36, "percent_of_heat": 5.0}, {"branch": 3, "at": "q = (0, 0, 1/5)", "equivalent_wavevectors": 2, "frequency_cm-1": 36, "speed_km_per_s": 4.6, "lifetime_ps": 41, "percent_of_heat": 2.5}, {"branch": 2, "at": "q = (1/9, 0, 2/5)", "equivalent_wavevectors": 12, "frequency_cm-1": 53, "speed_km_per_s": 2.8, "lifetime_ps": 25, "percent_of_heat": 2.4}, {"branch": 4, "at": "q = (1/9, 1/9, 0)", "equivalent_wavevectors": 6, "frequency_cm-1": 97, "speed_km_per_s": 5.8, "lifetime_ps": 10, "percent_of_heat": 2.3}, {"branch": 2, "at": "q = (2/9, −1/9, 1/5)", "equivalent_wavevectors": 6, "frequency_cm-1": 56, "speed_km_per_s": 3.1, "lifetime_ps": 37, "percent_of_heat": 2.2}], "heat_capacity_weighted_anharmonic_linewidth_percent_of_frequency": 1.9, "cubic_forces_at_classical_thermal_displacements_percent_of_harmonic": 12, "four_phonon_percent_of_heat_carrying_phonons_scattering": 10, "tunnelling_percent_of_conductivity": 4}, "ground_state": {"method": "r²SCAN", "program": "dft", "energy_above_hull_meV_per_atom": 70, "magnetic_order": "antiferromagnetic"}, "notes_on_the_results": {"notes": ["The conductivity would be 13% higher without four-phonon scattering, and 1% higher in the relaxation-time approximation.", "Our own correction for the longest sound waves, which phono3py's mesh samples poorly, gives 14% of the conductivity.", "The grains' walls are taken to scatter every phonon. The conductivity in grains includes 0.31 W/(m K) of tunnelling, which was calculated again with the walls' scattering added to the modes' widths. The values by axis within one grain include tunnelling.", "Tunnelling isn't calculated again for the mean values without four-phonon scattering and with one isotope of each element, but is held at 0.31 W/(m K).", "By the fitted force constants, the lowest optical mode at Γ is 70 cm⁻¹, moving the atoms mostly perpendicular to c, with 55% of its kinetic energy on Ir, 24% on O and 22% on As; and the lowest mode of the waves that double the cell, at A, is 46 cm⁻¹, moving the atoms mostly perpendicular to c, with 48% of its kinetic energy on Ir, 22% on O, 19% on As and 11% on Zn. A mode can be low because its atoms are heavy, so these shares needn't show which atom is held most loosely.", "A separate calculation of its harmonic spectrum, by frozen waves, found no imaginary mode at its own wavevectors.", "The remaining notes are on the crystal's structure and ground state.", "The Ir ions lie on a symmetry axis and, by a rough count from the net moment, may have their d level partly filled, and no run started from a Jahn–Teller distortion that alternates from ion to ion. So r²SCAN could have missed a gap that needs such a distortion, or an order of the orbitals or charges.", "Spin–orbit coupling takes the ground state's density of states at the Fermi level from 0.09 to 0.12 per eV per atom.", "By the formula's charges, its Ir has four 5d electrons, and in an octahedron spin–orbit coupling usually leaves such an ion with no moment (J = 0). So the real crystal may well have no moments on Ir, and no order of them. In our tests K₂OsBr₆ and Ba₂YIrO₆ kept their moments even with the coupling, though both are really non-magnetic (Warzanowski et al., doi:10.1103/PhysRevB.108.125120, 2023; and Hammerath et al., arXiv:1707.06027, 2017)."]}, "run_times": {"this_property": ["Drawing of randomly displaced supercells: 3 s on 4 vCPUs (AMD EPYC).", "r²SCAN single point, 82 runs (spin-polarised): from 29 s (54 atoms, 3×3×3 k-mesh) to 2.9 min (90 atoms, 48 k-points) on 16 vCPUs, summing to 93 min.", "phono3py and FourPhonon, phonon Boltzmann transport with three-phonon scattering and randomly sampled four-phonon processes, after a fit of force constants to given forces (18 atoms, 405 three-phonon q-points): 3.6 min on 16 vCPUs (AMD EPYC).", "Together these used 26 vCPU-hours."]}}